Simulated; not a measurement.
{"formula": "Ag2GaAl", "space_group": "C2/c", "property": "electric field gradients and quadrupole couplings", "method": {"name": "r²SCAN", "program": "dft", "known_error": "In our tests on 74 crystals, 83 quadrupole couplings of various elements lay typically 10% from the measured ones, and within 25% four times in five, though small ones can be far off."}, "notes": ["The gradients are for atoms at rest. Vzz is the tensor's principal value of largest size. A coupling is the size of eQVzz/h, for the isotope's tabulated quadrupole moment Q (Stone, IAEA, INDC(NDS)-0833, 2021)."], "caution": "Some of these results are doubtful; see the notes after them.", "structure": {"cell": {"a": 5.756, "b": 9.53, "c": 5.629, "beta": 120.43}, "sites": [["Ag", "8f", 0.2464, 0.0505, 0.241], ["Ga", "4e", 0, 0.2986, 0.25], ["Al", "4e", 0, 0.7967, 0.25]], "relaxed_in": "r²SCAN", "starting_structure": "a calculated one from the Alexandria database"}, "values": {"sites": {"Ag": {"Vzz_1e21_V_per_m2": -1.49, "asymmetry": 0.9}, "Ga": {"Vzz_1e21_V_per_m2": 4.19, "asymmetry": 0.59, "isotope": "69Ga", "quadrupole_coupling_size_MHz": 17.3, "highest_NQR_line_MHz": 9.15}, "Al": {"Vzz_1e21_V_per_m2": -1.67, "asymmetry": 0.37, "Vzz_axis": "along b", "isotope": "27Al", "quadrupole_coupling_size_MHz": 5.9, "highest_NQR_line_MHz": 1.73}}}, "ground_state": {"method": "r²SCAN", "program": "dft", "energy_above_hull_meV_per_atom": 38, "magnetic_order": "none"}, "notes_on_the_results": {"notes": ["By Löwdin's projections, Al's p orbital along the axis of Vzz holds 0.95 electrons, and the two across it 0.69 each on average. These counts move charge from anions to cations, so they compare only between sites with like neighbours, and to about 0.03 electron. In our tests such counts followed large changes of a gradient, but not always those of about 10%.", "At Ag and Ga, a coarser mesh of k-points may change the gradient by up to a quarter, or by 0.04 × 10²¹ V/m² where it is small.", "Where the asymmetry is near 1, Vzz's sign and axis say little."]}, "run_times": {"this_property": ["r²SCAN single point with electric field gradients, 2 runs (8 atoms): 15 s (1,372 k-points) and 27 s (2,880 k-points) on 16 vCPUs (AMD EPYC).", "r²SCAN single point (8 atoms, 9×9×9 k-mesh): 10 s on 16 vCPUs (AMD EPYC).", "Together these used 14 vCPU-minutes."]}}